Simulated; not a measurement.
{"series": "The ions of Rh(Me-amd)(C2H4)ₙ, in the gas", "what_changes": "the number of C2H4 ligands, n", "about": "These values are gathered from the members' own records, and the series may have further members that aren't given here. A pair of members is compared in the methods that have both. The methods disagree on it if two put it in opposite orders, each by more than any stated margin, and it's otherwise too close to tell if one is within that margin. Signs are counted likewise. A percentage is null where the mean size is within the margin. Agreement between methods doesn't show that they're right.", "quantities": [{"quantity": "the vertical ionisation energy, in eV", "methods_and_checks": ["Single points in PySCF, in a triple-zeta basis with diffuse functions (quadruple zeta for CCSD(T)), on ωB97X-D3(BJ) structures, with a shared spin–orbit shift and, unless the value is vertical, zero-point energy. A member may never have been made. The check that follows covers only the members that are marked as within it. On 24 measured vertical ionisation energies of transition metals' compounds (d⁰ and d¹⁰ halides and oxides, metallocenes and two carbonyls), ωB97M-V is off by a mean of 0.22 eV (2.3%), which passes the limit of 5% that was set beforehand, as do its trends."], "members": [{"member": "Rh(Me-amd)", "note": "In the reference determinant of CCSD(T), Rh(Me-amd)⁺ at the neutral's structure is a mixture of spins (⟨S²⟩ is 0.98, against 0.75 for a pure doublet), which makes CCSD(T) and B2GP-PLYP-D3(BJ) less sure. The triplet of Rh(Me-amd) lies too close to its singlet to be sure of its spin. Its own record has more doubts.", "ωB97M-V": 6.4, "PBE0-D3(BJ)": 6.28, "r²SCAN-D4": 6.23, "B2GP-PLYP-D3(BJ)": 6.49, "CCSD(T)": 6.41}, {"member": "Rh(Me-amd)(C2H4)", "note": "In B2GP-PLYP-D3(BJ), Rh(Me-amd)(C2H4)⁺ at the neutral's structure slid away from the electronic state that it started in.", "ωB97M-V": 6.79, "PBE0-D3(BJ)": 6.65, "r²SCAN-D4": 6.53, "B2GP-PLYP-D3(BJ)": 6.91}, {"member": "Rh(Me-amd)(C2H4)2", "ωB97M-V": 7.09, "PBE0-D3(BJ)": 6.99, "r²SCAN-D4": 6.97, "B2GP-PLYP-D3(BJ)": 7.33}], "agreement": {"margin": 0.05, "all methods": {"on_each_member's_sign": {"agree": 3, "disagree": 0}, "on_each_pair's_order": {"agree": 3, "disagree": 0}}, "PBE0-D3(BJ) against ωB97M-V": {"on_each_member's_sign": {"agree": 3, "disagree": 0}, "on_each_pair's_order": {"agree": 3, "disagree": 0}, "mean_difference": -0.12, "mean_absolute_difference_as_percent_of_the_mean_size": 1.8, "mean_absolute_difference_in_changes_between_members_as_percent_of_their_mean_size": 5.8}, "r²SCAN-D4 against ωB97M-V": {"on_each_member's_sign": {"agree": 3, "disagree": 0}, "on_each_pair's_order": {"agree": 3, "disagree": 0}, "mean_difference": -0.183, "mean_absolute_difference_as_percent_of_the_mean_size": 2.7, "mean_absolute_difference_in_changes_between_members_as_percent_of_their_mean_size": 20.3}, "B2GP-PLYP-D3(BJ) against ωB97M-V": {"on_each_member's_sign": {"agree": 3, "disagree": 0}, "on_each_pair's_order": {"agree": 3, "disagree": 0}, "mean_difference": 0.15, "mean_absolute_difference_as_percent_of_the_mean_size": 2.2, "mean_absolute_difference_in_changes_between_members_as_percent_of_their_mean_size": 21.7}}}, {"quantity": "the adiabatic ionisation energy, in eV", "methods_and_checks": ["Single points in PySCF, in a triple-zeta basis with diffuse functions (quadruple zeta for CCSD(T)), on ωB97X-D3(BJ) structures, with a shared spin–orbit shift and, unless the value is vertical, zero-point energy. A member may never have been made. Each ion has the lowest form that any start reached. Other isomers weren't searched for, and may lie lower. The check that follows covers only the members that are marked as within it. On 23 measured adiabatic ionisation energies of transition metals' compounds (small oxides, carbonyls, Cp compounds and three monofluorides), ωB97M-V is off by a mean of 0.22 eV (2.9%), which passes the limit of 5% that was set beforehand, as do its trends."], "members": [{"member": "Rh(Me-amd)", "note": "The triplet of Rh(Me-amd) lies too close to its singlet to be sure of its spin. In the reference determinant of CCSD(T), Rh(Me-amd) is a mixture of spins (⟨S²⟩ is 0.49, against 0.00 for a pure singlet), which makes CCSD(T) and B2GP-PLYP-D3(BJ) less sure.", "ωB97M-V": 6.29, "PBE0-D3(BJ)": 6.14, "r²SCAN-D4": 6.04, "B2GP-PLYP-D3(BJ)": 6.23, "CCSD(T)": 6.24}, {"member": "Rh(Me-amd)(C2H4)", "ωB97M-V": 6.48, "PBE0-D3(BJ)": 6.35, "r²SCAN-D4": 6.28, "B2GP-PLYP-D3(BJ)": 6.53}, {"member": "Rh(Me-amd)(C2H4)2", "ωB97M-V": 6.62, "PBE0-D3(BJ)": 6.56, "r²SCAN-D4": 6.53, "B2GP-PLYP-D3(BJ)": 7.04}], "agreement": {"margin": 0.05, "all methods": {"on_each_member's_sign": {"agree": 3, "disagree": 0}, "on_each_pair's_order": {"agree": 3, "disagree": 0}}, "PBE0-D3(BJ) against ωB97M-V": {"on_each_member's_sign": {"agree": 3, "disagree": 0}, "on_each_pair's_order": {"agree": 3, "disagree": 0}, "mean_difference": -0.113, "mean_absolute_difference_as_percent_of_the_mean_size": 1.8, "mean_absolute_difference_in_changes_between_members_as_percent_of_their_mean_size": 27.3}, "r²SCAN-D4 against ωB97M-V": {"on_each_member's_sign": {"agree": 3, "disagree": 0}, "on_each_pair's_order": {"agree": 3, "disagree": 0}, "mean_difference": -0.18, "mean_absolute_difference_as_percent_of_the_mean_size": 2.8, "mean_absolute_difference_in_changes_between_members_as_percent_of_their_mean_size": 48.5}, "B2GP-PLYP-D3(BJ) against ωB97M-V": {"on_each_member's_sign": {"agree": 3, "disagree": 0}, "on_each_pair's_order": {"agree": 3, "disagree": 0}, "mean_difference": 0.137, "mean_absolute_difference_as_percent_of_the_mean_size": 2.7, "mean_absolute_difference_in_changes_between_members_as_percent_of_their_mean_size": 145.5}}}, {"quantity": "the adiabatic electron affinity, in eV", "methods_and_checks": ["Single points in PySCF, in a triple-zeta basis with diffuse functions (quadruple zeta for CCSD(T)), on ωB97X-D3(BJ) structures, with a shared spin–orbit shift and, unless the value is vertical, zero-point energy. A member may never have been made. Each ion has the lowest form that any start reached. Other isomers weren't searched for, and may lie lower. The check that follows covers only the members that are marked as within it. On 36 measured adiabatic electron affinities of transition metals' compounds (mostly oxides and carbonyls, with only two halides), ωB97M-V is off by a mean of 0.20 eV (9.8%), which passes the limit of 12% that was set beforehand, as do its trends."], "members": [{"member": "Rh(Me-amd)", "note": "The methods disagree on the spin of Rh(Me-amd)⁻: the doublet is lower in ωB97M-V, by up to 0.03 eV. The relaxed Rh(Me-amd)⁻ is taken as the quartet in every method. The triplet of Rh(Me-amd) lies too close to its singlet to be sure of its spin. Its own record has more doubts.", "ωB97M-V": 0.26, "PBE0-D3(BJ)": 0.43, "r²SCAN-D4": 0.51, "B2GP-PLYP-D3(BJ)": 0.37, "CCSD(T)": 0.37}, {"member": "Rh(Me-amd)(C2H4)", "ωB97M-V": 0.77, "PBE0-D3(BJ)": 0.72, "r²SCAN-D4": 0.73, "B2GP-PLYP-D3(BJ)": 0.71}, {"member": "Rh(Me-amd)(C2H4)2", "ωB97M-V": 0.18, "PBE0-D3(BJ)": 0.18, "r²SCAN-D4": 0.2, "B2GP-PLYP-D3(BJ)": -0.01}], "agreement": {"margin": 0.05, "all methods": {"on_each_member's_sign": {"agree": 2, "disagree": 0, "too_close_to_tell": 1}, "on_each_pair's_order": {"agree": 3, "disagree": 0}}, "PBE0-D3(BJ) against ωB97M-V": {"on_each_member's_sign": {"agree": 3, "disagree": 0}, "on_each_pair's_order": {"agree": 3, "disagree": 0}, "mean_difference": 0.04, "mean_absolute_difference_as_percent_of_the_mean_size": 18.2, "mean_absolute_difference_in_changes_between_members_as_percent_of_their_mean_size": 37.3}, "r²SCAN-D4 against ωB97M-V": {"on_each_member's_sign": {"agree": 3, "disagree": 0}, "on_each_pair's_order": {"agree": 3, "disagree": 0}, "mean_difference": 0.0767, "mean_absolute_difference_as_percent_of_the_mean_size": 25.6, "mean_absolute_difference_in_changes_between_members_as_percent_of_their_mean_size": 49.2}, "B2GP-PLYP-D3(BJ) against ωB97M-V": {"on_each_member's_sign": {"agree": 2, "disagree": 0, "too_close_to_tell": 1}, "on_each_pair's_order": {"agree": 3, "disagree": 0}, "mean_difference": -0.0467, "mean_absolute_difference_as_percent_of_the_mean_size": 29.8, "mean_absolute_difference_in_changes_between_members_as_percent_of_their_mean_size": 50.8}}}, {"quantity": "the peak of the total cross section for ionisation by electrons, in Å²", "methods_and_checks": ["The binary-encounter-Bethe (BEB) model, on PySCF's Hartree–Fock orbitals with its threshold moved to DFT's ionisation energy, or on G₀W₀'s levels from ωB97X-D3(BJ). Both have core potentials beyond Ne. On 1 measured peak cross section of a transition metal's compound, BEB on Hartree–Fock's levels is off by 0.30 Å² (2.0%), but that is too few to judge."], "members": [{"member": "Rh(Me-amd)", "note": "The triplet of Rh(Me-amd) lies too close to its singlet to be sure of its spin. In the reference determinant of CCSD(T), Rh(Me-amd) is a mixture of spins (⟨S²⟩ is 0.49, against 0.00 for a pure singlet), which makes CCSD(T) and B2GP-PLYP-D3(BJ) less sure.", "BEB on Hartree–Fock's levels": 21.7, "BEB on G₀W₀'s levels": 26.0}, {"member": "Rh(Me-amd)(C2H4)", "BEB on Hartree–Fock's levels": 25.8, "BEB on G₀W₀'s levels": 30.8}, {"member": "Rh(Me-amd)(C2H4)2", "BEB on Hartree–Fock's levels": 30.8, "BEB on G₀W₀'s levels": 36.3}], "agreement": {"BEB on G₀W₀'s levels against BEB on Hartree–Fock's levels": {"on_each_member's_sign": {"agree": 3, "disagree": 0}, "on_each_pair's_order": {"agree": 3, "disagree": 0}, "mean_difference": 4.93, "mean_absolute_difference_as_percent_of_the_mean_size": 18.9, "mean_absolute_difference_in_changes_between_members_as_percent_of_their_mean_size": 13.2}}}, {"quantity": "the mean static electronic polarisability, in Å³", "methods_and_checks": ["ωB97M-V without its VV10 term, in PySCF, with all electrons in x2c-TZVPPall and diffuse functions. The polarisability is the electronic part alone, from the dipole in small static fields. The check that follows covers only the members that are marked as within it. On 16 measured polarisabilities (of hydrides, halides, three metallocenes and OsO4), ωB97M-V is off by a mean of 0.31 Å³ (3.6%), which passes the limit of 6% that was set beforehand, as do its trends."], "members": [{"member": "Rh(Me-amd)", "note": "The triplet of Rh(Me-amd) lies too close to its singlet to be sure of its spin. In the reference determinant of CCSD(T), Rh(Me-amd) is a mixture of spins (⟨S²⟩ is 0.49, against 0.00 for a pure singlet), which makes CCSD(T) and B2GP-PLYP-D3(BJ) less sure.", "ωB97M-V": 15.4}, {"member": "Rh(Me-amd)(C2H4)", "ωB97M-V": 19.1}, {"member": "Rh(Me-amd)(C2H4)2", "ωB97M-V": 22.5}]}]}